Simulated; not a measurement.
{"film": "hydrogenated amorphous carbon (a-C:H) with 36% H", "gas": "NH₃", "bond": "C=C", "reaction": "C=C + NH₃ → C(NH₂)–CH, an addition that leaves a single bond", "method": "Plane-wave PAW DFT in VASP 6.6.1, at Γ, in fixed periodic cells with one molecule and no spin. The learned potential PET-MAD, with D3(BJ), proposed paths from each bond's roomiest sides, chose the bonds that DFT repeats, and chose the optimiser's steps. r²SCAN+rVV10 converged every minimum and saddle on its own forces at 400 eV, and relaxed down both sides of each saddle. Vibrations, and the energies that an outcome or a doubt quotes, are also at those settings. The other energies are single points at those structures, at 600 eV and with harder PAW datasets for most non-metals, in r²SCAN+rVV10, r²SCAN, rev-vdW-DF2 and PBE0-D3(BJ), of which the last three may prefer other structures. The top and the products were also tried as a triplet and with opposed spins, in r²SCAN+rVV10.", "cells": "The film is modelled by 5 periodic cells, with no surface, which were chosen from 12 for a low energy and a wide gap. Each was built from chosen groups, with no dangling bond, by Wooten, Winer and Weaire's bond switching on our own rough springs, at a chosen 1.75 g/cm³, so its chemistry is assumed, and a deposited film has more defects. The learned potential PET-MAD-S 1.6 then relaxed each, with or without a brief anneal, and kept whichever of 20 or more local disturbances lowered it, and r²SCAN+rVV10 relaxed it to zero stress. This record uses 3 of them, with their atoms relaxed again in VASP.", "atoms_in_a_cell": {"C": 96, "H": 54}, "check_against_measurements": "These reactions missed our check against the literature, which is thin, and covers only H₂O and H₂ at Si–O, Ge–O, Si–Si and Si–N. With zero-point energies, r²SCAN+rVV10's lowest energies of reaction were 0.5 to 1.6 eV under four measured enthalpies, in silica, a sodium silicate and amorphous silicon, with one sign right. That mean error of 1.1 eV, or 530% of their size, misses both our first mark of 35% and the looser 0.3 eV that replaced it. Looking afterwards, we found each measured value between our lowest and typical ones, so these quickly made cells' most strained bonds are probably weaker than those that such measurements see. Only two of three measured orders were right, as H₂ came out harder to free from silicon than from its nitride. Two barriers met their mark of 25% on average, which says little: H₂'s release from silicon was 36% too high, and SiO₂'s typical barrier for H₂O matched a value that a model only extrapolates from the growth of cracks.", "known_errors": "In 14 such reactions of small molecules, all four functionals put the top too low against CCSD(T), by 0.16 to 0.23 eV on average (12 to 18%). So their agreement doesn't bound the error, and a rate may be 10³ to 10⁴ times too high at 25 °C, though tunnelling would raise the true one. Their energies of reaction were 0.03 to 0.05 eV off (4 to 8%). At 26 bonds in films, none of them a sulphide or selenide, our second DFT code agreed in r²SCAN+rVV10 to about 0.01 eV (1 to 2%). So did a 2×2×2 mesh, but for In₂O₃ and silicon's Si–Si, where it was 0.05 to 0.08 eV higher (3 to 13%). The search can miss the molecule's lowest pose near a bond, which leaves a barrier too low. The rest is by the learned potential. In a cell twice as wide, tops moved by 0.05 eV on average (3%) and products by 0.08 eV (13%), mostly down. The choice of random bonds leaves a typical value unsure by about 0.2 eV (11% of a top, and 27% of an energy of reaction), and a lowest value depends on these cells' few most strained bonds. In eight cases of silicon's compounds with no metal, a search with twice the effort moved no lowest or median top or energy of reaction by over 0.07 eV (7% of their mean size).", "definitions": "The molecule H–Y splits across one of the film's bonds M–X, to give M–Y and X–H. Here M is C, X is C, and Y is the molecule's N. Energies over the free gas include the strain of making room in a cell of fixed volume, which a surface would spare, and which can outweigh the bonds' own energies in a dense film or for a large molecule. The molecule reacts alone, inside the film. A second molecule, a surface, a charge or a radical can lower the barrier greatly. Other reactions, as where H goes to an atom that isn't bonded to M, weren't searched, and may be easier or end lower. These products too may lie lower once they have moved further apart. The top is the path's highest saddle, and the barrier counts from the lowest minimum found before it, which is usually the intact molecule near the bond or bound to M. Its way through the film to that minimum isn't included, and may be the slower step. The potential also proposed other forms of the molecule and of the products near the path's two ends, and the ways between those and the path weren't followed. The energy of reaction is that of the products' lowest form found. Where the film relaxed lower once the gas was taken away, energies count from that. Rates are for one bond, by harmonic transition-state theory, with no tunnelling or back reaction. Only the molecule, M, X and X's own H vibrate, none more softly than 60 cm⁻¹. A prefactor goes with the barrier as given, and so holds the zero-point term. The rate at 1 bar is the rate once there times the chance that a molecule is there, in equilibrium with an ideal gas, and free energies have each gas at 1 bar. The film needn't last at these temperatures.", "search": "The cells have 116 such bonds, counting each from both ends. The potential searched 24 at random, and 24 more whose tops or products were their cell's lowest in a quicker look at the rest. At the random ones it found a saddle at 22, products that didn't last at 1 and other bonds reacting too or instead at 1. Those counts aren't DFT's.", "summary_eV": {"the lowest top over the free gas": {"r²SCAN+rVV10": 1.61, "r²SCAN": 1.9, "rev-vdW-DF2": 1.61, "PBE0-D3(BJ)": 1.65, "note": "M and X stay bonded."}, "the barrier at the bond with the lowest top": {"r²SCAN+rVV10": 2.09, "r²SCAN": 2.11, "rev-vdW-DF2": 2.0, "PBE0-D3(BJ)": 2.06, "note": "M and X stay bonded."}, "the lowest energy of reaction": {"r²SCAN+rVV10": -1.06, "r²SCAN": -0.8, "rev-vdW-DF2": -0.93, "PBE0-D3(BJ)": -1.09, "note": "M and X stay bonded."}, "a typical top over the free gas": {"r²SCAN+rVV10": 3.22, "r²SCAN": 3.52, "rev-vdW-DF2": 3.16, "PBE0-D3(BJ)": 3.28, "note": "It's over 3 bonds. M and X stay bonded at 3 of them."}, "a typical barrier": {"r²SCAN+rVV10": 3.33, "r²SCAN": 3.36, "rev-vdW-DF2": 3.18, "PBE0-D3(BJ)": 3.35, "note": "It's over 3 bonds. M and X stay bonded at 3 of them."}, "a typical energy of reaction": {"r²SCAN+rVV10": 1.11, "r²SCAN": 1.39, "rev-vdW-DF2": 1.19, "PBE0-D3(BJ)": 1.0, "note": "It's over 3 bonds. M and X stay bonded at 3 of them."}}, "methods_agree_on": {"the sign of the lowest energy of reaction": true, "the sign of a typical energy of reaction": true, "the order of the bonds' tops": false, "the order of their energies of reaction": false}, "bonds": [{"cell": 2, "atoms_M_and_X": [20, 10], "chosen_for": "being typical", "outcome": "The path has one saddle. M and X stay bonded in the products.", "over_the_free_gas_and_the_bare_film_eV": {"before the top": {"r²SCAN+rVV10": -0.47, "r²SCAN": -0.21, "rev-vdW-DF2": -0.39, "PBE0-D3(BJ)": -0.4}, "top": {"r²SCAN+rVV10": 3.07, "r²SCAN": 3.36, "rev-vdW-DF2": 2.95, "PBE0-D3(BJ)": 3.3}, "products": {"r²SCAN+rVV10": 1.29, "r²SCAN": 1.56, "rev-vdW-DF2": 1.34, "PBE0-D3(BJ)": 1.2}}, "barrier_eV": {"r²SCAN+rVV10": 3.55, "r²SCAN": 3.56, "rev-vdW-DF2": 3.34, "PBE0-D3(BJ)": 3.7}, "r²SCAN+rVV10": {"zero-point_energies_to_add_eV": {"before the top": 0.06, "top": -0.02, "products": 0.2}, "top's_imaginary_wavenumber_with_the_rest_of_the_film_held_per_cm": 471, "bare_film": {"M's_neighbours_Å": "C 1.32, C 1.51, C 1.55", "X's_neighbours_Å": "C 1.32, C 1.49, C 1.49", "angles_at_X_from_M_degrees": [116, 126], "distances_Å": {"M–X": 1.32}, "Bader_charges": {"M": 0.12, "X": -0.22}, "gap_at_Γ_eV": {"r²SCAN+rVV10": 2.04, "PBE0-D3(BJ)": 3.52}}, "before the top": {"distances_Å": {"M–X": 1.33, "M–Y": 3.77, "Y–H": 1.02, "X–H": 2.58}, "Bader_charges": {"M": 0.1, "X": -0.22, "Y": -1.2, "H": 0.42}, "Y's_neighbours_Å": "H 1.02, H 1.02, H 1.02", "gap_at_Γ_eV": {"r²SCAN+rVV10": 2.02, "PBE0-D3(BJ)": 3.5}}, "top": {"distances_Å": {"M–X": 1.44, "M–Y": 2.29, "Y–H": 1.62, "X–H": 1.14}, "Bader_charges": {"M": 0.01, "X": -0.06, "Y": -1.0, "H": 0.23}, "gap_at_Γ_eV": {"r²SCAN+rVV10": 1.62, "PBE0-D3(BJ)": 3.13}}, "products": {"distances_Å": {"M–X": 1.53, "M–Y": 1.47, "Y–H": 2.03, "X–H": 1.08}, "Bader_charges": {"M": 0.36, "X": 0.02, "Y": -1.09, "H": 0.01}, "Y's_neighbours_Å": "H 1.01, H 1.02, C 1.47", "gap_at_Γ_eV": {"r²SCAN+rVV10": 1.93, "PBE0-D3(BJ)": 3.4}}, "atoms_about_M_at_the_top_Å": "C(M) 0.00 0.00 0.00; C(X) -0.92 -0.28 1.07; C 0.62 -1.13 -0.82; C -0.29 1.43 -0.57; H(H) -0.29 0.00 1.97; H 0.58 2.06 -0.34; N(Y) 1.25 0.47 1.85; C 0.42 -0.81 -2.25; C -2.05 0.75 1.08; C -1.51 1.96 0.27; H 1.51 -0.52 1.99; C 2.12 -1.31 -0.52; C -1.53 -1.67 1.24; C -0.51 1.48 -2.11; C 0.02 -2.62 -0.58; C -0.16 0.37 -2.82; C -1.30 -2.55 0.03; H 2.81 0.46 0.59; H 2.17 -1.88 0.42; C 2.91 -0.04 -0.36; H 2.61 0.67 -1.15; H -2.99 -0.12 -0.66; H 2.11 0.98 2.15; C -3.18 -0.05 0.42; C -3.02 -1.43 1.11; C -1.08 -2.19 2.59; C -2.46 1.00 2.50; C 0.46 2.81 3.12; C -1.99 2.04 3.21; H 0.55 2.03 3.87; C -1.34 -1.71 3.84", "rates": {"25 °C": {"log10_prefactor_per_s": 12.7, "log10_rate_once_there_per_s": -47.3, "log10_rate_at_1_bar_per_s": -47.4, "its_range_over_the_methods": [-51.5, -44.6], "free_energy_of_reaction_eV": 1.96}, "400 °C": {"log10_prefactor_per_s": 11.7, "log10_rate_once_there_per_s": -14.9, "log10_rate_at_1_bar_per_s": -18.1, "its_range_over_the_methods": [-20.2, -17.1], "free_energy_of_reaction_eV": 2.66}, "900 °C": {"log10_prefactor_per_s": 11.4, "log10_rate_once_there_per_s": -3.9, "log10_rate_at_1_bar_per_s": -8.1, "its_range_over_the_methods": [-9.3, -7.6], "free_energy_of_reaction_eV": 3.56}}}}, {"cell": 2, "atoms_M_and_X": [21, 4], "chosen_for": "a low top", "outcome": "The path has one saddle. The barrier counts from another minimum of the molecule's, which lies 0.57 eV under the path's start. The products' lowest form is 0.18 eV under the path's own end. M and X stay bonded in the products.", "over_the_free_gas_and_the_bare_film_eV": {"before the top": {"r²SCAN+rVV10": 0.57, "r²SCAN": 0.89, "rev-vdW-DF2": 0.64, "PBE0-D3(BJ)": 0.57}, "top": {"r²SCAN+rVV10": 1.68, "r²SCAN": 2.02, "rev-vdW-DF2": 1.66, "PBE0-D3(BJ)": 1.71}, "products": {"r²SCAN+rVV10": -0.33, "r²SCAN": 0.0, "rev-vdW-DF2": -0.25, "PBE0-D3(BJ)": -0.39}}, "barrier_eV": {"r²SCAN+rVV10": 1.11, "r²SCAN": 1.13, "rev-vdW-DF2": 1.02, "PBE0-D3(BJ)": 1.14}, "r²SCAN+rVV10": {"zero-point_energies_to_add_eV": {"before the top": 0.11, "top": 0.02, "products": 0.19}, "top's_imaginary_wavenumber_with_the_rest_of_the_film_held_per_cm": 1408, "bare_film": {"M's_neighbours_Å": "C 1.36, C 1.52, C 1.53", "X's_neighbours_Å": "C 1.36, C 1.48, C 1.51", "angles_at_X_from_M_degrees": [117, 124], "distances_Å": {"M–X": 1.36}, "Bader_charges": {"M": 0.08, "X": -0.13}, "gap_at_Γ_eV": {"r²SCAN+rVV10": 2.04, "PBE0-D3(BJ)": 3.52}}, "before the top": {"distances_Å": {"M–X": 1.35, "M–Y": 2.72, "Y–H": 1.02, "X–H": 2.96}, "Bader_charges": {"M": -0.06, "X": 0.01, "Y": -1.19, "H": 0.41}, "Y's_neighbours_Å": "H 1.02, H 1.02, H 1.02", "gap_at_Γ_eV": {"r²SCAN+rVV10": 2.08, "PBE0-D3(BJ)": 3.56}}, "top": {"distances_Å": {"M–X": 1.55, "M–Y": 1.53, "Y–H": 1.2, "X–H": 1.61}, "Bader_charges": {"M": 0.3, "X": -0.17, "Y": -1.16, "H": 0.41}, "gap_at_Γ_eV": {"r²SCAN+rVV10": 1.49, "PBE0-D3(BJ)": 2.92}}, "products": {"distances_Å": {"M–X": 1.57, "M–Y": 1.47, "Y–H": 2.19, "X–H": 1.1}, "Bader_charges": {"M": 0.38, "X": 0.03, "Y": -1.16, "H": 0.02}, "Y's_neighbours_Å": "H 1.02, H 1.02, C 1.47", "gap_at_Γ_eV": {"r²SCAN+rVV10": 2.22, "PBE0-D3(BJ)": 3.69}}, "atoms_about_M_at_the_top_Å": "C(M) 0.00 0.00 0.00; N(Y) -0.66 -1.02 0.94; C(X) -0.17 -0.80 -1.31; C 1.48 0.15 0.43; C -0.91 1.27 0.04; H(H) -0.83 -1.62 -0.09; H -1.53 -0.67 1.35; H 1.96 0.88 -0.23; H -0.05 -1.40 1.67; C 2.01 -1.28 0.29; H -0.76 0.83 2.14; C -2.30 0.84 -0.45; C -0.88 1.76 1.58; C -0.41 2.30 -1.03; C -1.05 -0.14 -2.33; C 0.90 -1.66 -1.79; C 1.71 0.45 1.93; H 0.99 2.45 0.80; C 1.63 -2.19 -0.62; C -2.36 0.31 -1.67; C 0.30 1.95 -2.31; C -0.18 0.93 -3.04; H -1.72 -2.67 1.74; C -1.59 -1.25 -3.23; H -1.69 -2.17 -2.65; H -2.92 -2.45 -0.39; C 1.25 -2.07 -3.05; C 0.40 -3.80 0.83; C -0.72 -4.18 0.16", "rates": {"25 °C": {"log10_prefactor_per_s": 13.8, "log10_rate_once_there_per_s": -5.0, "log10_rate_at_1_bar_per_s": -23.9, "its_range_over_the_methods": [-29.6, -23.6], "free_energy_of_reaction_eV": 0.33}, "400 °C": {"log10_prefactor_per_s": 12.8, "log10_rate_once_there_per_s": 4.4, "log10_rate_at_1_bar_per_s": -8.2, "its_range_over_the_methods": [-10.8, -8.1], "free_energy_of_reaction_eV": 1.03}, "900 °C": {"log10_prefactor_per_s": 12.4, "log10_rate_once_there_per_s": 7.7, "log10_rate_at_1_bar_per_s": -2.7, "its_range_over_the_methods": [-4.2, -2.6], "free_energy_of_reaction_eV": 1.93}}}}, {"cell": 2, "atoms_M_and_X": [33, 30], "chosen_for": "a low top and low products", "outcome": "The path has one saddle. The barrier counts from another minimum of the molecule's, which lies 0.05 eV under the path's start. M and X stay bonded in the products.", "over_the_free_gas_and_the_bare_film_eV": {"before the top": {"r²SCAN+rVV10": -0.48, "r²SCAN": -0.21, "rev-vdW-DF2": -0.39, "PBE0-D3(BJ)": -0.41}, "top": {"r²SCAN+rVV10": 1.61, "r²SCAN": 1.9, "rev-vdW-DF2": 1.61, "PBE0-D3(BJ)": 1.65}, "products": {"r²SCAN+rVV10": -1.06, "r²SCAN": -0.8, "rev-vdW-DF2": -0.93, "PBE0-D3(BJ)": -1.09}}, "barrier_eV": {"r²SCAN+rVV10": 2.09, "r²SCAN": 2.11, "rev-vdW-DF2": 2.0, "PBE0-D3(BJ)": 2.06}, "r²SCAN+rVV10": {"zero-point_energies_to_add_eV": {"before the top": 0.06, "top": -0.01, "products": 0.16}, "top's_imaginary_wavenumber_with_the_rest_of_the_film_held_per_cm": 1003, "bare_film": {"M's_neighbours_Å": "H 1.09, C 1.35, C 1.55", "X's_neighbours_Å": "H 1.10, C 1.35, C 1.53", "angles_at_X_from_M_degrees": [118, 126], "distances_Å": {"M–X": 1.35}, "Bader_charges": {"M": -0.13, "X": 0.01}, "gap_at_Γ_eV": {"r²SCAN+rVV10": 2.04, "PBE0-D3(BJ)": 3.52}}, "before the top": {"distances_Å": {"M–X": 1.35, "M–Y": 3.52, "Y–H": 1.02, "X–H": 3.33}, "Bader_charges": {"M": -0.16, "X": 0.04, "Y": -1.2, "H": 0.37}, "Y's_neighbours_Å": "H 1.02, H 1.02, H 1.02", "gap_at_Γ_eV": {"r²SCAN+rVV10": 2.03, "PBE0-D3(BJ)": 3.5}}, "top": {"distances_Å": {"M–X": 1.53, "M–Y": 1.55, "Y–H": 1.15, "X–H": 1.71}, "Bader_charges": {"M": 0.26, "X": -0.29, "Y": -1.16, "H": 0.43}, "gap_at_Γ_eV": {"r²SCAN+rVV10": 1.31, "PBE0-D3(BJ)": 2.81}}, "products": {"distances_Å": {"M–X": 1.55, "M–Y": 1.46, "Y–H": 2.49, "X–H": 1.1}, "Bader_charges": {"M": 0.41, "X": 0.01, "Y": -1.15, "H": -0.02}, "Y's_neighbours_Å": "H 1.02, H 1.02, C 1.46", "gap_at_Γ_eV": {"r²SCAN+rVV10": 2.02, "PBE0-D3(BJ)": 3.5}}, "atoms_about_M_at_the_top_Å": "C(M) 0.00 0.00 0.00; H -0.10 -0.13 1.08; C(X) 1.22 0.81 -0.45; N(Y) 0.45 -1.39 -0.50; C -1.42 0.42 -0.50; H(H) 1.29 -0.80 -1.03; H -1.54 1.39 0.00; H 0.73 -2.03 0.25; H -0.20 -1.89 -1.12; H 0.96 1.77 -0.94; H 0.14 1.61 1.82; C -2.50 -0.50 0.05; C 2.40 0.94 0.52; C -1.61 0.68 -2.01; H 2.53 -0.04 1.01; H -0.71 1.16 -2.42; H -0.66 -1.66 2.28; C 2.26 1.94 1.72; H 0.07 -0.47 -3.56; H 1.19 3.37 0.59; H 2.19 -2.28 -2.32; C 3.72 1.29 -0.21; H 3.52 1.39 -1.29; H 3.81 -1.40 -0.75", "rates": {"25 °C": {"log10_prefactor_per_s": 12.8, "log10_rate_once_there_per_s": -22.5, "log10_rate_at_1_bar_per_s": -22.6, "its_range_over_the_methods": [-26.8, -21.9], "free_energy_of_reaction_eV": -0.44}, "400 °C": {"log10_prefactor_per_s": 11.8, "log10_rate_once_there_per_s": -3.8, "log10_rate_at_1_bar_per_s": -7.1, "its_range_over_the_methods": [-9.2, -7.0], "free_energy_of_reaction_eV": 0.21}, "900 °C": {"log10_prefactor_per_s": 11.4, "log10_rate_once_there_per_s": 2.5, "log10_rate_at_1_bar_per_s": -1.8, "its_range_over_the_methods": [-3.0, -1.8], "free_energy_of_reaction_eV": 1.04}}}}, {"cell": 3, "atoms_M_and_X": [24, 32], "chosen_for": "being typical", "outcome": "The path has one saddle. M and X stay bonded in the products.", "over_the_free_gas_and_the_bare_film_eV": {"before the top": {"r²SCAN+rVV10": -0.47, "r²SCAN": -0.22, "rev-vdW-DF2": -0.44, "PBE0-D3(BJ)": -0.41}, "top": {"r²SCAN+rVV10": 3.36, "r²SCAN": 3.68, "rev-vdW-DF2": 3.34, "PBE0-D3(BJ)": 3.31}, "products": {"r²SCAN+rVV10": 0.73, "r²SCAN": 1.03, "rev-vdW-DF2": 0.81, "PBE0-D3(BJ)": 0.65}}, "barrier_eV": {"r²SCAN+rVV10": 3.83, "r²SCAN": 3.9, "rev-vdW-DF2": 3.78, "PBE0-D3(BJ)": 3.72}, "r²SCAN+rVV10": {"zero-point_energies_to_add_eV": {"before the top": 0.03, "top": 0.05, "products": 0.21}, "top's_imaginary_wavenumber_with_the_rest_of_the_film_held_per_cm": 1160, "bare_film": {"M's_neighbours_Å": "C 1.35, C 1.46, C 1.51", "X's_neighbours_Å": "H 1.09, C 1.35, C 1.51", "angles_at_X_from_M_degrees": [120, 124], "distances_Å": {"M–X": 1.35}, "Bader_charges": {"M": -0.13, "X": 0.1}, "gap_at_Γ_eV": {"r²SCAN+rVV10": 2.22, "PBE0-D3(BJ)": 3.67}}, "before the top": {"distances_Å": {"M–X": 1.35, "M–Y": 5.59, "Y–H": 1.02, "X–H": 4.05}, "Bader_charges": {"M": -0.12, "X": 0.05, "Y": -1.2, "H": 0.4}, "Y's_neighbours_Å": "H 1.02, H 1.02, H 1.02", "gap_at_Γ_eV": {"r²SCAN+rVV10": 2.23, "PBE0-D3(BJ)": 3.69}}, "top": {"distances_Å": {"M–X": 1.52, "M–Y": 1.53, "Y–H": 1.14, "X–H": 1.62}, "Bader_charges": {"M": 0.28, "X": -0.25, "Y": -1.16, "H": 0.45}, "gap_at_Γ_eV": {"r²SCAN+rVV10": 1.41, "PBE0-D3(BJ)": 2.85}}, "products": {"distances_Å": {"M–X": 1.53, "M–Y": 1.47, "Y–H": 2.43, "X–H": 1.1}, "Bader_charges": {"M": 0.37, "X": 0.05, "Y": -1.14, "H": 0.0}, "Y's_neighbours_Å": "H 1.01, H 1.01, C 1.47", "gap_at_Γ_eV": {"r²SCAN+rVV10": 2.3, "PBE0-D3(BJ)": 3.77}}, "atoms_about_M_at_the_top_Å": "C(M) 0.00 0.00 0.00; C 1.29 -0.78 0.06; C(X) -0.70 0.29 1.32; N(Y) -1.07 -0.96 -0.54; C 0.12 1.11 -1.05; H(H) -1.54 -0.82 0.49; H -0.67 -1.90 -0.58; H -0.04 0.43 2.17; H -1.51 -0.78 -1.44; H 2.05 0.91 0.54; C -1.29 1.69 -1.24; C 1.92 -1.10 -1.09; C 0.47 0.49 -2.43; C -1.77 1.39 1.24; C 0.92 2.37 -0.46; C 1.89 -1.24 1.36; H -2.07 0.93 -1.36; H 1.22 -1.04 2.20; H -0.52 0.15 -2.76; C -1.50 2.40 0.12; C 1.26 -0.85 -2.41; C 2.13 1.99 0.50; H -1.41 -2.47 1.14; C -0.14 3.08 0.45; H -1.66 1.95 2.19; C 0.39 -2.10 -2.68; C -3.19 0.93 1.26; C -2.41 -2.86 0.94; H -3.38 0.05 1.87; H -3.82 -0.56 -0.47; H -3.11 -2.12 1.37; C -2.69 -3.00 -0.54; C -1.78 -3.50 -1.40", "rates": {"25 °C": {"log10_prefactor_per_s": 10.2, "log10_rate_once_there_per_s": -54.5, "log10_rate_at_1_bar_per_s": -54.6, "its_range_over_the_methods": [-58.4, -52.8], "free_energy_of_reaction_eV": 1.42}, "400 °C": {"log10_prefactor_per_s": 9.7, "log10_rate_once_there_per_s": -19.0, "log10_rate_at_1_bar_per_s": -21.2, "its_range_over_the_methods": [-23.6, -20.8], "free_energy_of_reaction_eV": 2.11}, "900 °C": {"log10_prefactor_per_s": 9.5, "log10_rate_once_there_per_s": -7.0, "log10_rate_at_1_bar_per_s": -10.2, "its_range_over_the_methods": [-11.6, -10.0], "free_energy_of_reaction_eV": 3.0}}}}, {"cell": 3, "atoms_M_and_X": [28, 20], "chosen_for": "being typical", "outcome": "The path has one saddle. The barrier counts from another minimum of the molecule's, which lies 0.09 eV under the path's start. The products' lowest form is 0.33 eV under the path's own end. M and X stay bonded in the products.", "over_the_free_gas_and_the_bare_film_eV": {"before the top": {"r²SCAN+rVV10": 0.62, "r²SCAN": 0.91, "rev-vdW-DF2": 0.77, "PBE0-D3(BJ)": 0.6}, "top": {"r²SCAN+rVV10": 3.24, "r²SCAN": 3.53, "rev-vdW-DF2": 3.2, "PBE0-D3(BJ)": 3.22}, "products": {"r²SCAN+rVV10": 1.3, "r²SCAN": 1.57, "rev-vdW-DF2": 1.42, "PBE0-D3(BJ)": 1.13}}, "barrier_eV": {"r²SCAN+rVV10": 2.62, "r²SCAN": 2.62, "rev-vdW-DF2": 2.44, "PBE0-D3(BJ)": 2.61}, "r²SCAN+rVV10": {"zero-point_energies_to_add_eV": {"before the top": 0.11, "top": 0.01, "products": 0.22}, "top's_imaginary_wavenumber_with_the_rest_of_the_film_held_per_cm": 1400, "bare_film": {"M's_neighbours_Å": "H 1.09, C 1.34, C 1.48", "X's_neighbours_Å": "C 1.34, C 1.49, C 1.52", "angles_at_X_from_M_degrees": [117, 126], "distances_Å": {"M–X": 1.34}, "Bader_charges": {"M": 0.12, "X": -0.17}, "gap_at_Γ_eV": {"r²SCAN+rVV10": 2.22, "PBE0-D3(BJ)": 3.67}}, "before the top": {"distances_Å": {"M–X": 1.34, "M–Y": 3.11, "Y–H": 1.02, "X–H": 3.83}, "Bader_charges": {"M": -0.17, "X": 0.1, "Y": -1.19, "H": 0.41}, "Y's_neighbours_Å": "H 1.02, H 1.02, H 1.02", "gap_at_Γ_eV": {"r²SCAN+rVV10": 2.31, "PBE0-D3(BJ)": 3.78}}, "top": {"distances_Å": {"M–X": 1.5, "M–Y": 1.56, "Y–H": 1.18, "X–H": 1.56}, "Bader_charges": {"M": 0.22, "X": -0.2, "Y": -1.11, "H": 0.44}, "gap_at_Γ_eV": {"r²SCAN+rVV10": 1.23, "PBE0-D3(BJ)": 2.55}}, "products": {"distances_Å": {"M–X": 1.53, "M–Y": 1.43, "Y–H": 3.26, "X–H": 1.08}, "Bader_charges": {"M": 0.44, "X": 0.06, "Y": -1.2, "H": -0.02}, "Y's_neighbours_Å": "H 1.01, H 1.01, C 1.43", "gap_at_Γ_eV": {"r²SCAN+rVV10": 2.32, "PBE0-D3(BJ)": 3.81}}, "atoms_about_M_at_the_top_Å": "C(M) 0.00 0.00 0.00; H 0.09 -1.09 0.04; C(X) 1.11 0.62 -0.81; C -1.42 0.38 -0.35; N(Y) 0.54 0.47 1.39; H(H) 1.28 1.06 0.69; H 0.99 -0.29 1.90; H -0.08 0.98 2.02; H -0.74 -1.24 1.88; H -1.24 -1.99 -0.47; C -1.82 0.02 -1.73; C 0.77 1.73 -1.70; H 0.74 -2.43 -0.28; C -2.35 0.94 0.44; C 2.36 -0.14 -1.17; H -0.23 -1.75 -2.22; H -0.06 -2.63 1.09; H 2.44 -1.55 0.57; C -1.15 0.58 -2.77; C -0.23 1.69 -2.60; C 2.80 -1.46 -0.47; C -2.29 1.14 1.94; C -1.32 -1.11 2.77; H -1.51 1.89 2.20; C 2.27 2.68 -0.12; C 2.25 -0.63 -2.63; H 1.57 0.05 -3.16; C 1.66 3.06 1.03; H 2.39 1.53 2.34; C 1.65 2.96 -1.47; C 3.68 0.79 -1.12; C 0.48 3.89 1.01; H 3.71 1.53 0.83; C 3.61 2.03 -0.14; C 2.27 2.61 2.34; H 3.22 0.30 2.79", "rates": {"25 °C": {"log10_prefactor_per_s": 14.0, "log10_rate_once_there_per_s": -30.2, "log10_rate_at_1_bar_per_s": -49.9, "its_range_over_the_methods": [-54.9, -49.3], "free_energy_of_reaction_eV": 1.99}, "400 °C": {"log10_prefactor_per_s": 13.0, "log10_rate_once_there_per_s": -6.6, "log10_rate_at_1_bar_per_s": -19.6, "its_range_over_the_methods": [-21.8, -19.4], "free_energy_of_reaction_eV": 2.68}, "900 °C": {"log10_prefactor_per_s": 12.7, "log10_rate_once_there_per_s": 1.4, "log10_rate_at_1_bar_per_s": -9.1, "its_range_over_the_methods": [-10.4, -9.0], "free_energy_of_reaction_eV": 3.58}}}}], "run_times": ["r²SCAN+rVV10 relaxation of the film alone, in VASP, 3 runs (150 atoms): 166 to 222 s each on 16 vCPUs (AMD EPYC).", "a search for the reaction's paths with the learned potential PET-MAD and D3(BJ), 3 runs (154 atoms): 17,815 to 22,133 s each on 8 vCPUs (Intel Xeon).", "r²SCAN+rVV10 search for the saddle and its two sides, in VASP, with the learned potential PET-MAD choosing the steps, 5 runs (154 atoms): 1,117 to 2,374 s each on 16 vCPUs (AMD EPYC).", "r²SCAN+rVV10 relaxation of the products, in VASP, with the learned potential PET-MAD choosing the steps, 5 runs (154 atoms): 125 to 259 s each on 16 vCPUs (AMD EPYC).", "single points in r²SCAN+rVV10, then rev-vdW-DF2, then r²SCAN, then PBE0-D3(BJ), in VASP, 18 runs (4 to 154 atoms): 165 to 1,504 s each on 16 vCPUs (AMD EPYC, Intel Xeon).", "r²SCAN+rVV10 vibrations of the reacting atoms, by finite differences, in VASP, 20 runs (150 to 154 atoms): 464 to 1,709 s each on 16 vCPUs (AMD EPYC, Intel Xeon).", "r²SCAN+rVV10 single points with no spin, opposed spins and as a triplet, in VASP, 10 runs (154 atoms): 298 to 728 s each on 16 vCPUs (AMD EPYC, Intel Xeon).", "r²SCAN+rVV10 relaxation of the film once the gas is taken out, in VASP, with the learned potential PET-MAD choosing the steps, 5 runs (150 atoms): 146 to 372 s each on 16 vCPUs (AMD EPYC).", "r²SCAN+rVV10 relaxation and vibrations of the free gas, in VASP (4 atoms): 650 s on 16 vCPUs (Intel Xeon)."]}